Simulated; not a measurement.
{"formula": "HgBeTe2", "space_group": "I-42d", "property": "point defect", "of": {"defect": "Be vacancy"}, "method": {"name": "r²SCAN+rVV10 supercell at one k-point, searched from several starting structures in PBEsol, corrected for its size, and set against HSE06's band edges", "program": "VASP 6.6.1, with our DFT code for the band edges and the permittivity, and pydefect 0.10.1 for the correction", "known_error": "This sort of defect wasn't checked systematically, but donors' levels deeper than 0.1 eV were 0.4 eV from measured ones on average, and anion vacancies' 0.6 eV; formation energies were 0.5 eV off for Schottky and Frenkel pairs, nearly all in halides, and a like calculation of neutral oxygen vacancies was 0.8 eV off."}, "notes": ["Charges from +2 to −2 were calculated, in a supercell of 48 atoms whose images lie 11.3 Å apart. There, at one mean-value k-point, away from Γ, VASP relaxed 26 defect structures with PBEsol, and then, with r²SCAN+rVV10, the best at each charge that the defect held. A relaxation stops, often at its first step in the second functional, once it is predicted to gain under 4 meV more in the first or 8 meV in the second, and that gain is counted. One that runs out of steps may have up to 50 meV left. The size correction (after Kumagai and Oba) uses a static permittivity of 14.5 to 15.0 by axis.", "The remaining notes are on the crystal's structure and ground state.", "The gap in r²SCAN+rVV10 is typically 20 to 30% too narrow, by our tests.", "With spin–orbit coupling a gap in r²SCAN+rVV10 is usually too narrow, so it needn't be nearer the real one than the gap without."], "caution": "Some of these results are doubtful; see the notes after them.", "values": {"host_band_gap_eV": 1.91, "stable_charges": [2, 0, -1, -2], "further_charges_may_be_stable": true, "transition_levels": [{"charges": "+2/0", "above_valence_band_eV": 0.08, "below_conduction_band_eV": 1.83}, {"charges": "0/-1", "above_valence_band_eV": 0.2, "below_conduction_band_eV": 1.71}, {"charges": "-1/-2", "above_valence_band_eV": 0.33, "below_conduction_band_eV": 1.58}], "formation_energy_with_fermi_level_at_valence_band_top_eV": {"+2": 1.24, "+1": 1.32, "0": 1.39, "-1": 1.59, "-2": 1.92}, "formation_energy_with_fermi_level_in_mid_gap_eV": 0.01, "growth_for_these_energies": {"favours_the_defect": "most", "chemical_potentials_from_elements_at_0_K_eV": {"Be": -0.92}, "in_equilibrium_with": ["the phases into which the crystal would decompose, in its place", "elemental Te", "solid BeTe from the Materials Project"]}, "opposite_growth": {"chemical_potentials_from_elements_at_0_K_eV": {"Be": -0.6}, "in_equilibrium_with": ["the phases into which the crystal would decompose, in its place", "elemental Hg", "solid BeTe from the Materials Project", "solid HgTe from the Materials Project"], "adds_to_formation_energy_eV": 0.32}, "unpaired_electrons": {"+2": 0, "0": 0, "-1": 1, "-2": 0}}, "structure": {"cell": {"a": 6.127, "c": 11.804}, "sites": [["Hg", "4a", 0, 0, 0], ["Be", "4b", 0, 0, 0.5], ["Te", "8d", 0.3021, 0.25, 0.125]], "relaxed_in": "r²SCAN+rVV10", "starting_structure": "a calculated one from the Alexandria database"}, "ground_state": {"method": "r²SCAN+rVV10", "program": "our DFT code", "energy_above_hull_meV_per_atom": 13, "magnetic_order": "none"}, "notes_on_the_results": {"notes": ["Aligned by the mean electrostatic potential, HSE06's valence-band top lies 0.24 eV below r²SCAN+rVV10's, and its conduction-band bottom 0.22 eV above r²SCAN+rVV10's, whose gap is 1.44 eV with the supercell's settings. These values leave out spin–orbit coupling, which narrows the ground state's gap by 0.27 eV. Unless it is said below, a deep level stays put while those edges move, so its depth changes by that edge's shift.", "The level (+2/0) takes more than one electron at once, but there the charge +1 lies 0.01 eV higher, so near that a negative U isn't shown. At a charge of −1 the hole has a wide orbital made of the band's own states, so that hole's energy is counted from the valence-band top, and moves with it from r²SCAN to HSE06.", "At a charge of −2, its 4 nearest Te (at first 2.45 Å away) move about 0.1 Å inwards. At a charge of −1, with one unpaired electron and 31% of the atoms' spin on two Te, its 4 nearest Te (at first 2.45 Å away) move about 0.1 Å inwards. At a charge of 0, its 4 nearest Te (at first 2.45 Å away) move by up to 0.7 Å inwards, and two Te have formed a bond of 2.89 Å. At a charge of +2, its 4 nearest Te (at first 2.45 Å away) move about 0.3 Å inwards, and 4 atoms have between them formed 2 Te–Te bonds of 2.84 to 2.91 Å.", "These energies put the crystal 13 meV per atom above its competing phases of other formulas, which is within the functional's error, so it is taken as level with them, which narrows the chemical potentials' range or fixes them.", "The following capture's numbers are only for information, and aren't settled, since a carrier has a wide orbital, which so small a cell confines. At a charge of −1 the defect can capture an electron from the conduction-band bottom, which frees 1.58 eV. The atoms then move, by 1.8 amu^½ Å in mass-weighted distance, and give 0.11 eV to phonons, so the emission peaks at 1.48 eV. Of that relaxation, 0.06 eV is the correction for the cell's size, mostly for the ions' polarisation beyond it. The motion and its forces are only those within the cell. They relax too little within the cell for the phonons' energy to be told from noise, but by a classical estimate the band is 0.17 eV wide at half its height at 300 K. As it came, that energy is 30 meV, for a Huang–Rhys factor of 3.5, which is only for information. The two states' parabolas cross 5.2 eV up, which is the classical barrier to capture without light. Any error in HSE06's gap passes into these energies.", "At a charge of 0 or above, the vacancy's holes can bond the anions around it in many ways. So further starting structures brought those anions together, or moved one towards the empty site. The most promising new structures, if any, were also relaxed in r²SCAN+rVV10, and count where it finds them clearly lower. A still lower one isn't ruled out. That near the valence-band top, and at so high a charge, (+2/0) may not lie in the gap at all, given the error of the correction for the cell's size.", "With the Fermi level less than 0.95 eV below the conduction-band bottom its energy is below zero, so it would form until it had pushed the Fermi level back.", "The level (+2/0) lies inside r²SCAN's own valence band, and would leave the gap if it moved with that edge to HSE06's. The charge −1 is stable by only 0.06 eV, which is within this method's error, so it may not be stable at all."]}, "run_times": {"this_property": ["Our DFT code, r²SCAN single point, 2 runs (8 atoms): 9 s (75 k-points) and 15 s (200 k-points) on 4 vCPUs (AMD EPYC).", "Our DFT code, r²SCAN single point with band energies, 3 runs (8 atoms): from 8 s (5×5×5 k-mesh, bands at 4 k-points) to 14 s (75 k-points, bands at 19 k-points) on 4 vCPUs (AMD EPYC), summing to 36 s.", "Our DFT code, HSE06 single point with band energies (8 atoms, 75 k-points, bands at 3 k-points): 49 s on 16 vCPUs (AMD EPYC).", "Our DFT code, r²SCAN DFPT Γ-point phonons, permittivity and Born charges with their ground state (8 atoms, 5×5×5 k-mesh, 7×7×7 k-mesh for the density and further k-points of its own for the field's response): 84 s on 16 vCPUs (AMD EPYC).", "pydefect, finite-size charge corrections, 26 runs: 2 to 3 s each on 4 vCPUs (AMD EPYC), summing to 69 s.", "Its runs, timed or not, include those on the perfect crystal, and any on an element, but not those behind its hull of competing phases."]}}